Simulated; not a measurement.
{"series": "Guests put into the same voids of amorphous W₅₀Si₂₀N₃₀, in which only the guest changes", "guest": "Hf", "host": "amorphous W₅₀Si₂₀N₃₀", "what": "One extra Hf atom, put in turn into each cell's roomiest void and the roomiest that lies 4.5 Å or more from that, and the lowest way that was found out of the place in which it comes to rest. That can be the site of a host atom, which it has pushed away. These are single hops, often uphill or with neighbours moving too, and not a path across the film.", "method": "Plane-wave PAW DFT in our DFT code, in neutral cells at the host's own lattice, with a Gaussian smearing of 0.1 eV and no vibrational terms. r²SCAN relaxed the atoms to about 0.025 eV/Å, and ran climbing-image elastic bands to 0.06, at the one k-point (¼, ¼, ¼) and without the program's default test that a top has only one unstable direction. Its energies are single points with a search for lower electronic states, on a shifted 2×2×2 mesh, with a smooth cutoff centred on 510 eV, and are extrapolated to no smearing. PBEsol and RPBE have the same structures, scaled to the host's volume in that functional, with no relaxation or search of their own, so a very low barrier can come out negative. They start from r²SCAN's state, or for a foreign guest from V to Ni afresh, with a moment on it.", "search": "The learned potential PET-MAD-S 1.6 let the guest fall, up to six times, to any lower state that it found within 2 Å or behind a barrier under 0.3 eV. It then pulled it in up to 16 directions until it rested in a well 2 Å or more away, and relaxed up to six of those paths. r²SCAN ran up to four of the lowest. From r²SCAN's start, another learned potential then made bands to up to 32 points around the guest, and r²SCAN ran up to three of the lowest. Where r²SCAN met a lower start, both searches proposed again from there, for up to six rounds in all. r²SCAN's lowest band from the last start that moves the guest 1.8 Å or more is given, with any that ends in a well preferred. In 2 of the voids a like guest's result pointed to a much lower path or site, so its path, or its whole structure with this guest in its place, was tried too, with more rounds from any lower start. ", "definitions": "The solution energy is the cell's with the guest, less the host's and that of an atom of the guest's element. Where the host relaxed to a lower state once the guest was taken out, that state is the reference (host_settled_by_eV). The barrier is the path's top over its start, and the top over the element is the sum of those two. Any settling of the glass along the path counts in its top and end. Where the guest's resting place includes the chief moves of a still lower state, which the same cell reached once a guest was taken out in another run, that one is the reference (host_settled_in_another_run_by_eV). An element's reference is its crystal, relaxed in each functional: hexagonal close-packed Hf. A rate is (kT/h) exp(−barrier/kT), with that prefactor assumed, for a guest that is already at the start. It ignores the hop back, and so is no rate of diffusion. Neighbours lie within 0.45 Å of the sum of the two covalent radii. Charges and volumes are Bader's, and are null where the program warned of unstable basins at or beside the guest, and for Be, whose charges proved erratic. Moments are Hirshfeld's, and in a host that is otherwise no magnet a small one on the cell alone may be an artefact. atoms_near lists those within 3.6 Å of the guest, by their x, y and z from it in Å. band is at the one k-point, and gives each image's distance of the guest from its start in Å, and its energy in eV. Of the other bands, an unfinished one was usually stopped as too high, so its top is no saddle, and one to no well ends under 0.05 eV below its top. band's_warnings are the program's own codes. estimated_change_at_a_relaxed_volume_eV comes from the pressures and the bulk modulus, and isn't included in any value.", "lab_check": "This missed its check. It rests on three loose measurements of Cu's activation energy, with a mark of 25% on average. The last probably includes the energy of solution, and our mean top over the element is 58% under it. We found no value that we could use for amorphous Ta–N, Ta–Si–N, Ti–Si–N, W–N or a carbide. In 32 scored cases in metallic glasses the same barrier was on average 53% off, and too low in all. So these single hops' barriers and rates shouldn't be taken for those of long-range diffusion. No solution energy was checked.", "known_errors": "Sites differ, so in nitrides and carbides a case's mean solution energy has a standard error of about 0.24 eV (34% of its typical size), and its mean barrier one of 0.23 eV (18%). In other hosts those are 0.16 eV (26%) and 0.18 eV (16%). A missed path leaves a barrier too high, and a missed site leaves a solution energy too high and usually its barrier too low. A settling of the glass that no run exposed counts as binding, and leaves a solution energy too low. The later rounds of the search lowered the first round's top by over 0.1 eV in 161 of 791 voids. In 5% of hops the motion across the top is chiefly the host's, so the barrier of the guest's own step may differ. In 15 cases, a search twice as hard from another seed moved 90 solution energies by a mean of 0.24 eV (31% of their mean size): 22 down and 14 up by over 0.1 eV, and at worst by 2.0. It moved 88 barriers by a mean of 0.29 eV (22% of their mean size): 22 down and 24 up by over 0.1 eV, and at worst by 2.5. It moved those 15 cases' mean barriers by a mean of 0.16 eV (12% of their mean size). Going from the one k-point to the mesh moved 1309 barriers of voids and vacancies by a mean of 0.05 eV (5% of their mean size), and a 3×3×3 mesh then moved 16 voids' barriers by a mean of 0.02 eV (1% of their mean size). VASP's r²SCAN, on the same structures, differed from 23 barriers by a mean of 0.005 eV (0.5% of their mean size). The test of a top's order left 13 voids' barriers unchanged, 12 of them in metallic glasses. Three more, in trial cells of nitrides, gave no comparison, as the repeat found a lower start. No larger cell was tried.", "note": "These cells have only 0.4 to 0.9 N beside each Si, against 2.2 to 3.2 in our W–Si–N glasses with more N. So fast a quench may leave too few Si–N bonds, and the effect on these values is untested.", "the_host": {"cells": "3 periodic cells with no surface, chosen from four or five for a low energy and no strong Bragg peak, though so small a cell can be partly ordered or demixed. Learned potentials quenched them from the melt (NEP89, under 1 GPa, at about 8 and 30 K/ps; PET-MAD-S 1.6 at about 200 K/ps), with springs to keep hot anions from pairing. The learned PET-MAD-S 1.6 annealed each briefly and kept whichever of 340 or more local disturbances, swaps of unlike atoms among them, lowered it, and r²SCAN relaxed it to about zero stress. Such a glass can still settle further, and a deposited film can be more porous, less pure or crystalline.", "atoms_in_a_cell": {"N": 33, "Si": 22, "W": 55}, "in_r²SCAN_without_spin": {"density_g_cm3": 13.04, "one_cell's_rough_bulk_modulus_GPa": 250, "states_at_the_Fermi_level_per_eV_and_atom": 0.35, "mean_Bader_charges_e": {"N": -1.6, "Si": 0.22, "W": 0.87}}}, "over_the_voids": {"solution_energy_eV": {"count": 6, "r²SCAN's_range": [-3.33, 0.1], "r²SCAN's_standard_error": 0.49, "methods'_agreement_beyond_0.05_eV": {"on_each_member's_sign": {"agree": 5, "disagree": 1}, "on_each_pair's_order": {"agree": 15, "disagree": 0}}}, "barrier_eV": {"count": 6, "r²SCAN's_range": [0.99], "r²SCAN's_standard_error": 0.27, "methods'_agreement_beyond_0.05_eV": {"on_each_member's_sign": {"agree": 6, "disagree": 0}, "on_each_pair's_order": {"agree": 14, "disagree": 0, "too_close_to_tell": 1}}}, "top_over_the_element_eV": {"count": 6, "r²SCAN's_range": [-1.21, 1.88], "r²SCAN's_standard_error": 0.52, "methods'_agreement_beyond_0.05_eV": {"on_each_member's_sign": {"agree": 5, "disagree": 1}, "on_each_pair's_order": {"agree": 14, "disagree": 1}}}}, "voids": [{"cell": 1, "solution_energy_eV": {"r²SCAN": -1.72, "PBEsol": -1.79, "RPBE": -1.71}, "barrier_eV": {"PBEsol": 2.62, "RPBE": 2.88}, "top_over_the_element_eV": {"PBEsol": 0.83}, "end_over_start_eV": {"PBEsol": 1.4, "RPBE": 1.34}, "log10_of_the_hop's_rate_per_s": {"100 °C": {"r²SCAN": -26.2, "PBEsol": -22.5, "RPBE": -25.9, "spread": 3.7}, "400 °C": {"r²SCAN": -8.5, "PBEsol": -6.5, "RPBE": -8.4, "spread": 2.0}}, "host_settled_in_another_run_by_eV": {"r²SCAN": 0.17}, "in_r²SCAN": {"start's_distance_from_the_void_Å": 1.6, "at_the_start": {"neighbours": {"N": {"count": 1, "shortest_Å": 2.21, "mean_Å": 2.21}, "Si": {"count": 3, "shortest_Å": 2.62, "mean_Å": 2.74}, "W": {"count": 11, "shortest_Å": 2.74, "mean_Å": 3.14}}, "charge_e": 1.58, "volume_Å³": 12.7, "moment_μB": 0.0}, "host_atoms_displaced_over_1_Å_at_the_start": {"N": 3, "Si": 3, "W": 2}, "rise_in_the_cell's_pressure_on_insertion_GPa": 3.98, "estimated_change_at_a_relaxed_volume_eV": {"solution_energy": -0.28, "barrier": 0.0}, "at_the_top": {"neighbours": {"N": {"count": 2, "shortest_Å": 2.13, "mean_Å": 2.17}, "Si": {"count": 3, "shortest_Å": 2.66, "mean_Å": 2.88}, "W": {"count": 8, "shortest_Å": 2.78, "mean_Å": 3.06}}, "charge_e": 1.7, "volume_Å³": 13.2, "moment_μB": 0.0}, "moving_most_across_the_top": "Si, 2.7 Å from the guest", "at_the_end": {"neighbours": {"Si": {"count": 4, "shortest_Å": 2.63, "mean_Å": 2.91}, "W": {"count": 10, "shortest_Å": 2.68, "mean_Å": 3.07}}, "charge_e": 1.41, "volume_Å³": 13.5, "moment_μB": 0.0}, "jump_Å": 2.32, "neighbours_left_behind": 8, "other_atoms_that_moved_over_1_Å": ["Si 3.3"], "band": [[0.0, 0.0], [0.2, 1.16], [0.4, 0.64], [0.4, 1.25], [0.3, 1.79], [1.8, 2.88], [1.7, 2.64], [1.7, 1.88], [1.6, 1.82], [1.8, 1.48], [2.3, 1.38]], "band's_warnings": ["neb_end_point"], "other_bands'_tops_eV": ["3.91 (unfinished)", "5.15 (unfinished)"], "moved_with_spin": false, "rise_in_the_cell's_pressure_from_start_to_top_GPa": 0.01}}, {"cell": 1, "solution_energy_eV": {"r²SCAN": -1.5, "PBEsol": -1.32, "RPBE": -1.17}, "barrier_eV": {"r²SCAN": 2.05, "PBEsol": 2.03, "RPBE": 1.81}, "top_over_the_element_eV": {"r²SCAN": 0.55, "PBEsol": 0.71, "RPBE": 0.64}, "end_over_start_eV": {"r²SCAN": 1.92, "PBEsol": 1.84, "RPBE": 1.68}, "log10_of_the_hop's_rate_per_s": {"100 °C": {"r²SCAN": -14.8, "PBEsol": -14.5, "RPBE": -11.6, "spread": 3.2}, "400 °C": {"r²SCAN": -2.2, "PBEsol": -2.0, "RPBE": -0.4, "spread": 1.8}}, "host_settled_in_another_run_by_eV": {"r²SCAN": 1.07}, "in_r²SCAN": {"start's_distance_from_the_void_Å": 0.5, "at_the_start": {"neighbours": {"N": {"count": 3, "shortest_Å": 2.14, "mean_Å": 2.18}, "Si": {"count": 3, "shortest_Å": 2.67, "mean_Å": 2.88}, "W": {"count": 9, "shortest_Å": 2.77, "mean_Å": 3.23}}, "charge_e": 1.78, "volume_Å³": 12.2, "moment_μB": 0.0, "atoms_near": "N 1.87 1.03 0.19; N 0.89 -1.78 -0.81; N -0.57 2.06 -0.69; Si -2.27 -1.06 -0.91; W 2.58 -0.80 -0.64; W -1.76 -1.61 1.49; Si -0.22 1.03 2.62; W -1.37 0.94 -2.37; W 0.73 2.66 0.97; Si 1.23 0.32 -2.87; W 1.04 -2.67 1.43; W -0.48 -3.19 -0.70; N -3.00 -0.01 1.56; Si -1.95 2.84 0.16; N -3.22 0.31 -1.41; W 2.90 0.98 1.89"}, "host_atoms_displaced_over_1_Å_at_the_start": {"N": 2, "W": 1}, "rise_in_the_cell's_pressure_on_insertion_GPa": 3.34, "estimated_change_at_a_relaxed_volume_eV": {"solution_energy": -0.19, "barrier": -0.1}, "at_the_top": {"neighbours": {"N": {"count": 2, "shortest_Å": 2.0, "mean_Å": 2.02}, "Si": {"count": 2, "shortest_Å": 2.6, "mean_Å": 2.89}, "W": {"count": 10, "shortest_Å": 3.0, "mean_Å": 3.26}}, "charge_e": 1.88, "volume_Å³": 13.3, "moment_μB": 0.0, "atoms_near": "N 0.15 1.77 0.92; N -0.24 -2.02 -0.12; Si -0.30 0.91 -2.42; W 0.04 -1.93 -2.30; W 2.14 0.06 -2.17; W -0.43 -2.29 2.04; W 2.70 -1.58 -0.27; Si 3.05 0.74 0.53; W 1.29 1.49 2.50; W 1.52 2.82 -0.06; W 2.08 -0.97 2.38; N 1.72 -2.61 1.31; W -2.12 -2.69 -0.06; N -2.16 2.72 -0.07; W -2.72 1.48 -1.59; Si -3.46 -0.53 -0.14"}, "moving_most_across_the_top": "the guest", "at_the_end": {"neighbours": {"N": {"count": 2, "shortest_Å": 2.01, "mean_Å": 2.02}, "Si": {"count": 2, "shortest_Å": 2.69, "mean_Å": 2.78}, "W": {"count": 9, "shortest_Å": 2.85, "mean_Å": 3.16}}, "charge_e": 1.8, "volume_Å³": 12.8, "moment_μB": 0.0}, "jump_Å": 2.15, "neighbours_left_behind": 8, "other_atoms_that_moved_over_1_Å": ["W 2.2", "Si 1.6"], "band": [[0.0, 0.0], [0.0, 0.3], [0.1, 0.39], [0.3, 0.55], [0.3, 0.53], [0.4, 1.14], [0.4, 1.08], [0.6, 1.19], [1.0, 1.5], [1.8, 2.16], [2.1, 2.03]], "other_bands'_tops_eV": ["2.89", "2.38 (unfinished)", "3.47 (unfinished)", "4.46 (unfinished)"], "proposed_paths_that_gave_no_band": 1, "moved_with_spin": false, "rise_in_the_cell's_pressure_from_start_to_top_GPa": 0.75}}, {"cell": 2, "solution_energy_eV": {"r²SCAN": -2.2, "PBEsol": -2.15, "RPBE": -1.81}, "barrier_eV": {"r²SCAN": 0.99, "PBEsol": 0.69, "RPBE": 1.04}, "top_over_the_element_eV": {"r²SCAN": -1.21, "RPBE": -0.77}, "end_over_start_eV": {"r²SCAN": 0.55, "PBEsol": 0.1, "RPBE": 0.66}, "log10_of_the_hop's_rate_per_s": {"100 °C": {"r²SCAN": -0.4, "PBEsol": 3.6, "RPBE": -1.2, "spread": 4.8}, "400 °C": {"r²SCAN": 5.8, "PBEsol": 8.0, "RPBE": 5.3, "spread": 2.7}}, "in_r²SCAN": {"start's_distance_from_the_void_Å": 1.7, "at_the_start": {"neighbours": {"N": {"count": 4, "shortest_Å": 2.08, "mean_Å": 2.25}, "Si": {"count": 1, "shortest_Å": 3.11, "mean_Å": 3.11}, "W": {"count": 9, "shortest_Å": 2.81, "mean_Å": 3.23}}, "charge_e": 1.97, "volume_Å³": 12.5, "moment_μB": 0.0}, "host_atoms_displaced_over_1_Å_at_the_start": {"N": 2, "Si": 1, "W": 4}, "rise_in_the_cell's_pressure_on_insertion_GPa": 0.9, "estimated_change_at_a_relaxed_volume_eV": {"solution_energy": -0.02, "barrier": 0.02}, "at_the_top": {"neighbours": {"N": {"count": 4, "shortest_Å": 2.11, "mean_Å": 2.29}, "Si": {"count": 1, "shortest_Å": 3.19, "mean_Å": 3.19}, "W": {"count": 8, "shortest_Å": 2.78, "mean_Å": 3.19}}, "charge_e": 1.96, "volume_Å³": 13.2, "moment_μB": 0.0, "atoms_near": "N 0.29 2.05 -0.42; N 0.46 -2.00 -0.57; N -1.55 -1.15 1.15; N 2.51 0.62 -0.64; W 1.07 -2.12 1.45; N -1.20 -1.14 -2.42; W -1.59 2.48 0.06; W -2.79 0.40 0.96; W 1.42 1.66 -2.05; W 2.34 -1.56 -1.43; Si -0.92 -2.63 -1.55; W 3.02 -0.32 1.10; Si -0.78 1.64 2.82; N 0.99 2.08 2.69; Si -1.54 1.77 -2.66; N -3.50 -0.05 -0.81"}, "moving_most_across_the_top": "the guest", "at_the_end": {"neighbours": {"N": {"count": 5, "shortest_Å": 2.14, "mean_Å": 2.28}, "Si": {"count": 2, "shortest_Å": 2.83, "mean_Å": 2.86}, "W": {"count": 8, "shortest_Å": 2.83, "mean_Å": 3.15}}, "charge_e": 2.05, "volume_Å³": 11.8, "moment_μB": 0.0}, "jump_Å": 3.06, "neighbours_left_behind": 9, "other_atoms_that_moved_over_1_Å": ["Si 1.7", "N 1.2"], "band": [[0.0, 0.0], [0.2, 0.25], [0.5, 0.09], [0.7, 0.48], [1.5, 0.75], [2.2, 1.07], [3.1, 0.64]], "other_bands'_tops_eV": ["3.31", "1.53 (unfinished)"], "proposed_paths_that_gave_no_band": 1, "moved_with_spin": false, "rise_in_the_cell's_pressure_from_start_to_top_GPa": -0.99}}, {"cell": 2, "solution_energy_eV": {"r²SCAN": -3.33, "PBEsol": -3.43, "RPBE": -2.73}, "barrier_eV": {"r²SCAN": 2.11, "PBEsol": 2.22, "RPBE": 1.8}, "top_over_the_element_eV": {"r²SCAN": -1.21, "PBEsol": -1.21, "RPBE": -0.93}, "end_over_start_eV": {"r²SCAN": 1.02, "PBEsol": 1.25, "RPBE": 0.83}, "log10_of_the_hop's_rate_per_s": {"100 °C": {"r²SCAN": -15.6, "PBEsol": -17.1, "RPBE": -11.4, "spread": 5.7}, "400 °C": {"r²SCAN": -2.7, "PBEsol": -3.5, "RPBE": -0.3, "spread": 3.2}}, "host_settled_by_eV": {"r²SCAN": 0.17}, "in_r²SCAN": {"start's_distance_from_the_void_Å": 1.0, "at_the_start": {"neighbours": {"N": {"count": 5, "shortest_Å": 2.17, "mean_Å": 2.26}, "Si": {"count": 1, "shortest_Å": 2.85, "mean_Å": 2.85}, "W": {"count": 13, "shortest_Å": 2.94, "mean_Å": 3.34}}, "charge_e": 2.14, "volume_Å³": 11.4, "moment_μB": 0.0}, "host_atoms_displaced_over_1_Å_at_the_start": {"N": 1, "Si": 3, "W": 2}, "rise_in_the_cell's_pressure_on_insertion_GPa": 1.12, "estimated_change_at_a_relaxed_volume_eV": {"solution_energy": 0.0, "barrier": -0.12}, "at_the_top": {"neighbours": {"N": {"count": 5, "shortest_Å": 2.08, "mean_Å": 2.28}, "W": {"count": 11, "shortest_Å": 2.79, "mean_Å": 3.28}}, "charge_e": 2.01, "volume_Å³": 12.3, "moment_μB": 0.0}, "moving_most_across_the_top": "the guest", "at_the_end": {"neighbours": {"N": {"count": 4, "shortest_Å": 2.09, "mean_Å": 2.19}, "Si": {"count": 1, "shortest_Å": 2.81, "mean_Å": 2.81}, "W": {"count": 9, "shortest_Å": 2.97, "mean_Å": 3.33}}, "charge_e": 2.11, "volume_Å³": 12.7, "moment_μB": 0.0}, "jump_Å": 2.01, "neighbours_left_behind": 9, "other_atoms_that_moved_over_1_Å": ["W 2.1", "Si 1.2", "Si 1.2", "N 1.1"], "band": [[0.0, 0.0], [0.2, 0.38], [0.5, 1.05], [0.6, 1.65], [1.1, 2.18], [1.7, 1.66], [2.0, 0.97]], "other_bands'_tops_eV": ["3.05 (unfinished)", "3.73 (unfinished)", "6.46 (unfinished)", "8.08 (unfinished)"], "moved_with_spin": false, "rise_in_the_cell's_pressure_from_start_to_top_GPa": 2.18}}, {"cell": 3, "solution_energy_eV": {"r²SCAN": -2.85, "PBEsol": -3.08, "RPBE": -2.54}, "barrier_eV": {"PBEsol": 2.54, "RPBE": 2.65}, "top_over_the_element_eV": {"PBEsol": -0.54, "RPBE": 0.11}, "end_over_start_eV": {"PBEsol": 1.66}, "log10_of_the_hop's_rate_per_s": {"100 °C": {"r²SCAN": -22.3, "PBEsol": -21.4, "RPBE": -22.9, "spread": 1.5}, "400 °C": {"r²SCAN": -6.4, "PBEsol": -5.8, "RPBE": -6.7, "spread": 0.9}}, "in_r²SCAN": {"start's_distance_from_the_void_Å": 0.6, "at_the_start": {"neighbours": {"N": {"count": 3, "shortest_Å": 2.13, "mean_Å": 2.16}, "Si": {"count": 4, "shortest_Å": 2.77, "mean_Å": 2.98}, "W": {"count": 8, "shortest_Å": 2.83, "mean_Å": 3.06}}, "charge_e": 1.79, "volume_Å³": 12.0, "moment_μB": 0.0, "atoms_near": "N 1.00 1.76 0.67; N 1.19 -1.80 0.16; N -1.98 0.93 0.20; Si -1.72 -2.17 -0.12; Si -1.60 1.98 -1.22; W -0.21 0.36 -2.80; W -0.09 -2.09 1.96; W 1.36 0.76 2.47; W 0.76 2.65 -1.14; Si 2.39 -1.26 1.45; W 0.94 -2.14 -2.06; W 2.99 1.19 0.28; W -2.87 -0.33 1.47; Si -0.96 0.53 3.09; W -3.05 -0.16 -1.31; N 1.74 -0.38 -2.82"}, "host_atoms_displaced_over_1_Å_at_the_start": {"N": 6, "Si": 1, "W": 2}, "rise_in_the_cell's_pressure_on_insertion_GPa": 2.57, "estimated_change_at_a_relaxed_volume_eV": {"solution_energy": -0.14, "barrier": 0.02}, "at_the_top": {"neighbours": {"N": {"count": 3, "shortest_Å": 2.03, "mean_Å": 2.25}, "Si": {"count": 3, "shortest_Å": 2.65, "mean_Å": 2.82}, "W": {"count": 10, "shortest_Å": 2.74, "mean_Å": 3.36}}, "charge_e": 1.76, "volume_Å³": 12.9, "moment_μB": 0.0}, "moving_most_across_the_top": "the guest", "at_the_end": {"neighbours": {"N": {"count": 3, "shortest_Å": 2.1, "mean_Å": 2.14}, "Si": {"count": 4, "shortest_Å": 2.63, "mean_Å": 2.74}, "W": {"count": 7, "shortest_Å": 2.76, "mean_Å": 3.03}}, "charge_e": 1.8, "volume_Å³": 11.4, "moment_μB": 0.0}, "jump_Å": 2.55, "neighbours_left_behind": 8, "other_atoms_that_moved_over_1_Å": [], "band": [[0.0, 0.0], [0.1, 0.14], [0.1, 0.25], [0.2, 0.34], [0.4, 0.45], [0.7, 1.27], [1.4, 2.61], [2.1, 1.62], [2.5, 1.38], [2.5, 1.45], [2.5, 1.4]], "band's_warnings": ["neb_end_point"], "other_bands'_tops_eV": ["2.61", "3.12", "3.19 (unfinished)", "4.14 (unfinished)", "5.50 (unfinished)"], "moved_with_spin": false, "rise_in_the_cell's_pressure_from_start_to_top_GPa": -0.16}}, {"cell": 3, "took_the_site_of_a_host_atom": "Si", "doubts": ["Some of these results are doubtful; see the notes after them."], "solution_energy_eV": {"r²SCAN": 0.1, "PBEsol": -0.21, "RPBE": 0.22}, "barrier_eV": {"r²SCAN": 1.79, "PBEsol": 1.58, "RPBE": 1.75}, "top_over_the_element_eV": {"r²SCAN": 1.88, "PBEsol": 1.36, "RPBE": 1.97}, "end_over_start_eV": {"r²SCAN": -0.45, "PBEsol": -0.36, "RPBE": -0.27}, "log10_of_the_hop's_rate_per_s": {"100 °C": {"r²SCAN": -11.3, "PBEsol": -8.4, "RPBE": -10.7, "spread": 2.9}, "400 °C": {"r²SCAN": -0.2, "PBEsol": 1.4, "RPBE": 0.1, "spread": 1.6}}, "in_r²SCAN": {"start's_distance_from_the_void_Å": 3.4, "at_the_start": {"neighbours": {"N": {"count": 2, "shortest_Å": 2.12, "mean_Å": 2.26}, "Si": {"count": 2, "shortest_Å": 2.73, "mean_Å": 2.79}, "W": {"count": 11, "shortest_Å": 2.86, "mean_Å": 3.12}}, "charge_e": 1.67, "volume_Å³": 12.6, "moment_μB": 0.0}, "host_atoms_displaced_over_1_Å_at_the_start": {"N": 4, "Si": 2, "W": 4}, "rise_in_the_cell's_pressure_on_insertion_GPa": 2.65, "estimated_change_at_a_relaxed_volume_eV": {"solution_energy": -0.14, "barrier": 0.01}, "at_the_top": {"neighbours": {"N": {"count": 3, "shortest_Å": 2.1, "mean_Å": 2.28}, "Si": {"count": 1, "shortest_Å": 3.08, "mean_Å": 3.08}, "W": {"count": 8, "shortest_Å": 2.6, "mean_Å": 2.99}}, "charge_e": 1.7, "volume_Å³": 12.6, "moment_μB": 0.0}, "moving_most_across_the_top": "N, 4.6 Å from the guest", "at_the_end": {"neighbours": {"N": {"count": 3, "shortest_Å": 2.09, "mean_Å": 2.17}, "Si": {"count": 1, "shortest_Å": 3.02, "mean_Å": 3.02}, "W": {"count": 9, "shortest_Å": 2.65, "mean_Å": 3.08}}, "charge_e": 1.79, "volume_Å³": 12.3, "moment_μB": 0.0}, "jump_Å": 2.48, "neighbours_left_behind": 8, "other_atoms_that_moved_over_1_Å": ["Si 2.8", "N 1.8", "W 1.5", "W 1.4", "W 1.3", "N 1.3"], "band": [[0.0, 0.0], [0.0, 0.24], [0.1, 0.29], [0.3, 0.97], [0.7, 1.35], [1.8, 1.64], [2.1, 1.85], [2.2, 1.58], [2.4, 0.18], [2.5, -1.12], [2.5, -0.63]], "band_ended_unconverged_with_forces_eV_Å": {"at_its_top": 0.023, "largest": 0.22}, "other_bands'_tops_eV": ["2.64", "3.52 (unfinished)"], "moved_with_spin": false, "rise_in_the_cell's_pressure_from_start_to_top_GPa": -0.05}, "notes_on_the_results": {"doubts": ["Between its ends the band dips 0.5 eV below both, so the barrier isn't that of leaving the lowest state on the way."]}}], "run_times": ["a search for paths on the learned potential PET-MAD-S 1.6 (111 atoms): 12,042 s on 16 vCPUs (AMD EPYC).", "r²SCAN relaxations and elastic bands in our DFT code, for a guest in a void, 29 runs (111 atoms): 30 to 196 s each on one H100.", "searches for saddles and their ends with a learned potential, and not DFT, 12 runs (111 atoms): 18 to 147 s each on one shared H100.", "a search for paths on the learned potential PET-MAD-S 1.6, 9 runs (111 atoms): 820 to 3,372 s each on 4 vCPUs (AMD EPYC, AMD EPYC 9755, Intel Xeon).", "searches for lower electronic states, and single points in r²SCAN, PBEsol and RPBE, in our DFT code, 8 runs (110 to 111 atoms): 30 to 122 s each on one H100.", "r²SCAN relaxation of an element's crystal in our DFT code (2 atoms): 15 s on 8 vCPUs (AMD EPYC).", "PBEsol relaxation of an element's crystal in our DFT code (2 atoms): 10 s on 8 vCPUs (AMD EPYC).", "RPBE relaxation of an element's crystal in our DFT code (2 atoms): 11 s on 8 vCPUs (AMD EPYC).", "searches for lower electronic states, and single points in r²SCAN, PBEsol and RPBE, in our DFT code, 3 runs (110 atoms): 29 to 40 s each on one H200."]}